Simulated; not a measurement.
{"formula": "MgHf2C", "space_group": "P6_3/mmc", "property": "relaxed structure and formation energy", "method": {"name": "r²SCAN", "program": "dft", "known_error": "On alloys and other crystals with few anions or none in our tests, it missed measured formation enthalpies by 0.05 eV per atom and volumes by 1.5% on average. Its competing phases and elements may have used any of our builds. Put on one zero, their energies agreed within 0.13 meV per atom in nine of ten, but about one magnetic run in fifty ended in another state."}, "notes": ["A learned potential took the relaxation's first steps, and DFT finished it. No distortion of lower symmetry was looked for, except any that an order of spins or orbitals brings, so the crystal may be unstable against one.", "The values with spin–orbit coupling rest on a further run, with no atom moved. All the others leave it out.", "The hull is built from a list of measured and predicted phases of these elements, in the same method. Most of those were relaxed by a learned potential and then loosely by DFT, which in a few left the potential's cell as it was.", "In our tests the cohesive energies of 22 transition metals missed by 0.4 eV per atom on average, and a compound carries its elements' errors in proportion.", "The states at the Fermi level are averaged over about 0.1 eV.", "Our list of phases has no other structure of this formula, so none was compared."], "values": {"formation_energy_eV_per_atom": -0.538, "energy_above_hull_meV_per_atom": 45, "cohesive_energy_eV_per_atom": 6.05, "band_gap_eV": 0.0, "states_at_fermi_level_per_eV_per_atom": 0.53, "unenhanced_sommerfeld_coefficient_mJ_per_K2_per_mol_of_atoms": 1.24, "density_g_per_cm3": 8.96, "volume_Å3_per_atom": 18.23, "magnetic_order": "none", "formation_energy_with_spin_orbit_eV_per_atom": -0.541, "band_gap_with_spin_orbit_eV": 0.0, "states_at_fermi_level_with_spin_orbit_per_eV_per_atom": 0.55, "dimensions_of_bonding": 3, "is_polar": false, "nearest_neighbours_Å": {"Hf–C": 2.26, "Mg–Mg": 3.28}, "neighbours": {"Mg": "6 Mg at 3.28 Å and 6 Hf at 3.28 Å [anticuboctahedron]", "Hf": "3 C at 2.26 Å, 9 Hf (3 at 3.11 and 6 at 3.28 Å) and 3 Mg at 3.28 Å", "C": "6 Hf at 2.26 Å [CHf₆ octahedron, angles 87 to 93°]"}, "lowest_mixture_of_other_formulas": [{"formula": "Hf3C2", "space_group": "Fddd", "share_of_atoms": 0.625, "formation_energy_eV_per_atom": -0.929, "structure_is_from": "Alexandria"}, {"formula": "MgHf", "space_group": "P4/nmm", "share_of_atoms": 0.25, "formation_energy_eV_per_atom": -0.007, "structure_is_from": "Alexandria"}, {"formula": "Mg", "share_of_atoms": 0.125}], "energy_above_that_mixture_meV_per_atom": 45}, "structure": {"cell": {"a": 3.278, "c": 15.666}, "sites": [["Mg", "2c", "1/3", "2/3", 0.25], ["Hf", "4f", "1/3", "2/3", 0.5787], ["C", "2a", 0, 0, 0]], "relaxed_in": "r²SCAN", "before_relaxation": {"source": "a calculated one, made by putting other elements into a structure from the Materials Project or the Crystallography Open Database and relaxing it with the learned potential PET-OMat", "space_group": "P6_3/mmc", "cell": {"a": 3.28, "c": 15.628}, "sites": [["Mg", "2c", "1/3", "2/3", 0.25], ["Hf", "4f", "1/3", "2/3", 0.5789], ["C", "2a", 0, 0, 0]]}}, "notes_on_the_results": {"notes": ["Through its 3 C, Hf shares edges with 3 Hf, and corners with 9 Hf (Hf–C–Hf 93 to 180°). That count leaves out Mg.", "The formation energy is relative to hcp Mg, hcp Hf and graphite.", "No lower state came from starting with parallel or opposed spins."]}, "run_times": {"relaxation_and_ground_state": ["The learned potential PET-MAD, first guess at the structure, which DFT may not use (8 atoms): 11 s on 4 vCPUs (AMD EPYC).", "r²SCAN single point, 9 runs (8 atoms): from 9 s to 29 s (both of those: 363 k-points, spin-polarised, light settings) on 4 vCPUs, summing to 2.3 min.", "r²SCAN single point, 3 runs (spin-polarised, light settings): from 18 s (16 atoms, 162 k-points) to 56 s (32 atoms, 108 k-points) on 16 vCPUs (AMD EPYC), summing to 95 s.", "r²SCAN relaxation (8 atoms, 363 k-points, 6 steps): 41 s on 4 vCPUs (AMD EPYC).", "r²SCAN single point with band energies (8 atoms, 432 k-points, bands at 150 k-points): 16 s on 4 vCPUs (Intel Xeon 6975P-C).", "r²SCAN single point with density of states (8 atoms, 162 k-points, 1,296-point k-mesh for the density of states): 14 s on 4 vCPUs (Intel Xeon 6975P-C).", "r²SCAN+SOC single point with density of states (8 atoms, 162 k-points, 1,296-point k-mesh for the density of states): 13 s on 16 vCPUs (AMD EPYC).", "Together these used 43 vCPU-minutes."]}}